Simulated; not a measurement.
{"material": "Al0.75Sc0.25N with Y on 8.33% of the cation sites, as a (0001) film at +1% biaxial strain", "wanted": "its permittivity, stiffness and piezoelectric constants", "series": ["Wurtzites with 4 Y on cation sites, in a cell of 48 formula units, as a film at +1% strain: the host changes", "Al0.75Sc0.25N with 4 X on cation sites, in a cell of 48 formula units, as a film at +1% strain: the element X changes", "Al0.75Sc0.25N with 4 Y on cation sites, in a cell of 48 formula units, as a film: the strain changes", "Al0.75Sc0.25N with n Y on cation sites, in a cell of 48 formula units, as a film at +1% strain: the number n changes"], "method": "Plane-wave PAW DFT in our DFT code, at 0 K, in a neutral periodic cell of 48 formula units, Al32Sc12Y4N48, with a smooth cutoff centred at 570 eV (510 in HSE06). Structures were searched with the learned potential PET-MAD, and relaxed on the forces of r²SCAN+rVV10. The cations are in one fixed quasi-random arrangement. The film is a bulk cell with no surfaces, whose plane is held at this strain from the same composition's stress-free wurtzite phase (positive is tensile). Its height is free. Values in r²SCAN, PBEsol and LDA are each relaxed again in that functional, on its own lattice. Gaps are between the last filled and the first empty level on four k-points that include Γ, after a search for lower electronic states, and HSE06's are on the r²SCAN+rVV10 structures. Optical permittivities and Born charges are by perturbation theory, on k-points that our DFT code refines. The ions' harmonic response, the stiffness and the Berry phases are by finite differences on the k-point (¼, ¼, ¼).", "definitions": "Permittivities are relative and at fixed strain, stiffnesses are at fixed field, and piezoelectric constants are the proper ones. All are those of one domain, with no part from moving walls, hopping defects or a change of phase. Axis 3 is c, from a cation to the anion that it bonds along c, and the tensors are averaged about it. d33f = e33/C33 and e31f = e31 − e33·C13/C33 are a clamped film's, kt² = e33²/(e33² + ε₀·ε33·C33), and the sound speed is the longitudinal one at open circuit. Stiffnesses are the slopes of the stress in the strained state, and C13 is that of σ3. The effective polar frequency is that at which one vibration with all the Born charges' strength would give the ions' part of the permittivity. The shifts are means along axis 3, for a field or a strain along it, and linearity is tested only there. Coordinations are Hoppe's effective ones.", "known_errors": ["Mean errors of r²SCAN+rVV10 against measurements at room temperature, with marks that were set beforehand: undoped wurtzites' stiffness, 5% on 15 values (mark 10%); undoped wurtzites' piezoelectric constants, 17% on 6 values (mark 20%); undoped wurtzites' static permittivity, 8% on 5 values (mark 15%); AlScN's stiffness, 5% on 14 values (mark 10%) and 8% on 6 changes with doping (mark 50%); AlScN's piezoelectric constants e, 10% on 11 values (mark 20%) and 22% on 2 changes with doping (mark 50%); AlScN's piezoelectric constants d, 13% on 7 values (mark 30%); d33 in wurtzite alloys other than AlScN, 57% on 4 values (mark 30%), which misses; their gain in d33, 37% on 6 changes with doping (mark 50%); AlN alloys' coupling, 36% on 7 values (mark 30%) and 65% on 2 changes with doping (mark 50%), which misses; AlN alloys' sound speed, 6% on 5 values (mark 7%) and 20% on 3 changes with doping (mark 50%); AlN alloys' static permittivity, 19% on 8 values (mark 20%); wurtzites' optical permittivity, 12% on 11 values (mark 10%) and 37% on 5 changes with doping (mark 50%), which misses.", "For AlN and its alloys alone, the sizes were off by these amounts: static permittivity −35 to +15% (9 values); constants e −13 to +24% (14 values); constants d −22 to +28% (9 values); coupling −4 to +94% (7 values); stiffness −16 to +14% (19 values); optical permittivity −6 to −3% (3 values).", "Most alloys' measured values are films' or resonators', and laboratories differ by up to about half, so that error may not all be the method's. Strained films, GaN's piezoelectric constants and hosts other than AlN, GaN and ZnO weren't checked against measurements.", "Against denser k-meshes, in three alloys, the semilocal permittivities, stiffnesses and e33 moved by 0.2% at most, and the shears' e by under 2%.", "In 8 polar cells VASP, along our DFT code's patterns of shifts, differed on average by 12.6% in the ions' part of ε33, 1.2% in e33 and 0.3% in C33.", "In 12 nitride alloys, the standard deviation between two or three quasi-random arrangements was 0 to 8% in e33, 1 to 12% in d33f and 0 to 5% in ε33."], "phases": {"wurtzite": {"static_permittivity_33": {"r²SCAN+rVV10": 14.0, "r²SCAN": 14.03, "PBEsol": 15.1, "LDA": 14.85}, "static_permittivity_11": {"r²SCAN+rVV10": 9.85, "r²SCAN": 9.9, "PBEsol": 10.4, "LDA": 10.2}, "optical_permittivity_33": {"r²SCAN+rVV10": 5.25, "r²SCAN": 5.23, "PBEsol": 5.78, "LDA": 5.72}, "optical_permittivity_11": {"r²SCAN+rVV10": 5.05, "r²SCAN": 5.03, "PBEsol": 5.5, "LDA": 5.46}, "e33_C_per_m2": {"r²SCAN+rVV10": 2.64, "r²SCAN": 2.57, "PBEsol": 2.84, "LDA": 2.96}, "e31_C_per_m2": {"r²SCAN+rVV10": -0.72, "r²SCAN": -0.68, "PBEsol": -0.75, "LDA": -0.8}, "e15_C_per_m2": {"r²SCAN+rVV10": -0.24, "r²SCAN": -0.22, "PBEsol": -0.24, "LDA": -0.26}, "d33f_pm_per_V": {"r²SCAN+rVV10": 12.81, "r²SCAN": 12.4, "PBEsol": 15.6, "LDA": 15.68}, "e31f_C_per_m2": {"r²SCAN+rVV10": -2.34, "r²SCAN": -2.22, "PBEsol": -2.72, "LDA": -2.9}, "thickness_coupling_kt2_percent": {"r²SCAN+rVV10": 21.4, "r²SCAN": 20.4, "PBEsol": 24.9, "LDA": 26.1}, "C33_GPa": {"r²SCAN+rVV10": 206, "r²SCAN": 207, "PBEsol": 182, "LDA": 189}, "C11_GPa": {"r²SCAN+rVV10": 284, "r²SCAN": 283, "PBEsol": 271, "LDA": 284}, "C12_GPa": {"r²SCAN+rVV10": 142, "r²SCAN": 137, "PBEsol": 140, "LDA": 150}, "C13_GPa": {"r²SCAN+rVV10": 127, "r²SCAN": 124, "PBEsol": 126, "LDA": 134}, "C44_GPa": {"r²SCAN+rVV10": 103, "r²SCAN": 102, "PBEsol": 97, "LDA": 102}, "sound_speed_along_c_km_per_s": {"r²SCAN+rVV10": 8.6, "r²SCAN": 8.59, "PBEsol": 8.26, "LDA": 8.37}, "gap_eV": {"r²SCAN+rVV10": 3.52, "r²SCAN": 3.56, "PBEsol": 3.02, "LDA": 2.98, "HSE06": 4.36}, "lattice_constants_A": {"r²SCAN+rVV10": [3.317, 4.973], "r²SCAN": [3.32, 4.99], "PBEsol": [3.323, 4.948], "LDA": [3.298, 4.895]}, "what_explains_them_in_r²SCAN+rVV10": {"c_over_a": 1.499, "mean_u": 0.4008, "least_and_most_buckling_of_a_column_A": [0.24, 0.61], "volume_per_cation_site_A3": 23.69, "density_g_per_cm3": 3.55, "by_element": {"Al": {"coordination": 4.0, "bond_A": 1.917, "bader_charge_e": 2.49, "born_charge_11_33_e": [2.64, 2.75], "shift_against_N_pm_per_MV_per_cm": 0.3, "shift_against_N_pm_per_percent_of_strain": 1.16}, "Y": {"coordination": 4.1, "bond_A": 2.216, "bader_charge_e": 1.97, "born_charge_11_33_e": [3.19, 3.38], "shift_against_N_pm_per_MV_per_cm": 0.45, "shift_against_N_pm_per_percent_of_strain": 1.99}, "Sc": {"coordination": 4.0, "bond_A": 2.095, "bader_charge_e": 1.89, "born_charge_11_33_e": [2.99, 3.33], "shift_against_N_pm_per_MV_per_cm": 0.55, "shift_against_N_pm_per_percent_of_strain": 2.31}, "N": {"coordination": 3.7, "bond_A": 1.959, "bader_charge_e": -2.3, "born_charge_11_33_e": [-2.77, -2.95]}}, "mean_stress_in_the_plane_GPa": 2.8, "effective_polar_frequency_11_33_per_cm": [583, 459], "ions'_part_of_the_permittivity_33": {"linear": 8.75, "between fields of ±1 MV/cm": 8.73}, "with_the_ions_clamped": {"e33_C_per_m2": -0.43, "C33_GPa": 353}, "ions'_part_of_e33_C_per_m2": {"linear": 3.07, "between strains of ±0.5%": 3.08}}}}, "changes": {"from": "Al0.75Sc0.25N with Y on 8.33% of the cation sites, as a (0001) film at 0% biaxial strain", "the wurtzite phase's static permittivity along c": {"r²SCAN+rVV10": 0.71, "r²SCAN": 0.71, "PBEsol": 0.86, "LDA": 0.85, "methods_agree_on_the_sign": "yes"}, "the wurtzite phase's e33, in C/m²": {"r²SCAN+rVV10": 0.26, "r²SCAN": 0.26, "PBEsol": 0.31, "LDA": 0.31, "methods_agree_on_the_sign": "yes"}, "the wurtzite phase's d33 with its plane clamped, in pm/V": {"r²SCAN+rVV10": 2.21, "r²SCAN": 2.15, "PBEsol": 2.99, "LDA": 2.93, "methods_agree_on_the_sign": "yes"}, "the wurtzite phase's thickness coupling kt², in %": {"r²SCAN+rVV10": 3.8, "r²SCAN": 3.7, "PBEsol": 4.7, "LDA": 4.7, "methods_agree_on_the_sign": "yes"}, "the wurtzite phase's C33, in GPa": {"r²SCAN+rVV10": -18, "r²SCAN": -18, "PBEsol": -19, "LDA": -19, "methods_agree_on_the_sign": "yes"}}, "r²SCAN+rVV10_structure_of_the_wurtzite_phase": {"cell_A": [[9.95, 0.0, 0.0], [0.0, 11.489, 0.0], [0.0, 0.0, 9.946]], "fractional_positions": {"Al": "0.0003 0.0028 0.0029; 0.1616 0.2474 0.0114; 0.9997 0.1589 0.2528; 0.1630 0.4036 0.2551; 0.9938 0.9980 0.5023; 0.1544 0.2448 0.4985; 0.9966 0.1516 0.7530; 0.0019 0.4905 0.0132; 0.1596 0.9237 0.2572; 0.9976 0.5040 0.5032; 0.1575 0.7553 0.5148; 0.9890 0.6716 0.7543; 0.1595 0.9204 0.7484; 0.3339 0.1728 0.2651; 0.5049 0.4080 0.2650; 0.5111 0.2450 0.5021; 0.3307 0.4941 0.0202; 0.5009 0.7598 0.9999; 0.5080 0.9254 0.2575; 0.5083 0.7578 0.5048; 0.5008 0.9167 0.7479; 0.8413 0.2401 0.0074; 0.6669 0.1610 0.2566; 0.6728 0.9974 0.5067; 0.8351 0.2345 0.5006; 0.6751 0.1558 0.7488; 0.8323 0.7618 0.9980; 0.8309 0.9266 0.2545; 0.6710 0.5069 0.5073; 0.8348 0.7547 0.5092; 0.6712 0.6857 0.7503; 0.8394 0.9173 0.7503", "Y": "0.1692 0.4136 0.7506; 0.0009 0.6743 0.2408; 0.8368 0.4046 0.7361; 0.6643 0.5083 0.9855", "Sc": "0.1637 0.7536 0.9766; 0.3250 0.0016 0.0088; 0.4981 0.2486 0.9961; 0.3323 0.9937 0.4810; 0.3300 0.1576 0.7332; 0.4998 0.4162 0.7290; 0.3363 0.6798 0.2382; 0.3311 0.5026 0.4729; 0.3424 0.6728 0.7400; 0.6713 0.9962 0.9900; 0.8310 0.4049 0.2522; 0.6638 0.6772 0.2497", "N": "0.9993 0.0009 0.1961; 0.1655 0.2413 0.2048; 0.9976 0.1585 0.4415; 0.1477 0.4075 0.4502; 0.9983 0.9950 0.6922; 0.1461 0.2307 0.6856; 0.0021 0.1641 0.9485; 0.1675 0.4149 0.9765; 0.0087 0.4852 0.2027; 0.1766 0.7763 0.1821; 0.9980 0.6699 0.4641; 0.1450 0.9102 0.4465; 0.0014 0.5212 0.6910; 0.1516 0.7569 0.7138; 0.9803 0.6554 0.9556; 0.1537 0.9291 0.9368; 0.3331 0.0069 0.2309; 0.5021 0.2468 0.2126; 0.3335 0.1812 0.4585; 0.5191 0.4098 0.4600; 0.3312 0.9808 0.6933; 0.5185 0.2362 0.6935; 0.3174 0.1717 0.9459; 0.4747 0.4168 0.9398; 0.3344 0.4852 0.2220; 0.5012 0.7738 0.1897; 0.3319 0.6913 0.4587; 0.5204 0.9141 0.4462; 0.3387 0.5082 0.6754; 0.5162 0.7622 0.6924; 0.3480 0.6570 0.9651; 0.4907 0.9136 0.9376; 0.6663 0.0044 0.2016; 0.8334 0.2289 0.1995; 0.6695 0.1595 0.4477; 0.8323 0.4120 0.4729; 0.6691 0.9940 0.7030; 0.8370 0.2159 0.6865; 0.6819 0.1711 0.9391; 0.8521 0.4003 0.9666; 0.6543 0.4974 0.2099; 0.8234 0.7749 0.1868; 0.6711 0.6700 0.4589; 0.8328 0.9173 0.4483; 0.6639 0.5242 0.7068; 0.8350 0.7581 0.6993; 0.6670 0.6987 0.9433; 0.8521 0.9166 0.9395"}}, "run_times": ["one phase's search with PET-MAD, and its r²SCAN+rVV10 relaxations in our DFT code, 2 runs (96 atoms): 111 to 178 s each on 8 vCPUs (AMD EPYC).", "one phase's r²SCAN+rVV10 relaxations in our DFT code as a clamped film, with starts and steps from PET-MAD (96 atoms): 152 s on 8 vCPUs (AMD EPYC).", "r²SCAN+rVV10 relaxations and responses to fields and strains, for 1 phase, in our DFT code (96 atoms): 554 s on 16 vCPUs (AMD EPYC).", "the phases relaxed again in r²SCAN, in our DFT code, with steps from PET-MAD (96 atoms): 80 s on 8 vCPUs (Intel Xeon).", "r²SCAN relaxations and responses to fields and strains, for 1 phase, in our DFT code (96 atoms): 938 s on 16 vCPUs (Intel Xeon).", "the phases relaxed again in PBEsol, in our DFT code, with steps from PET-MAD (96 atoms): 53 s on 8 vCPUs (AMD EPYC).", "PBEsol relaxations and responses to fields and strains, for 1 phase, in our DFT code (96 atoms): 694 s on 16 vCPUs (AMD EPYC).", "the phases relaxed again in LDA, in our DFT code, with steps from PET-MAD (96 atoms): 172 s on 8 vCPUs (Intel Xeon).", "LDA relaxations and responses to fields and strains, for 1 phase, in our DFT code (96 atoms): 466 s on 16 vCPUs (AMD EPYC 9755).", "HSE06 single points in our DFT code, with a search for lower electronic states (96 atoms): 144 s on 16 vCPUs (AMD EPYC)."]}